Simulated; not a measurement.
{"material": "amorphous SiO₂/largely crystalline HfO₂ with an oxide layer of 75% Rb and 25% Ge", "family": "dipole layers between amorphous silica and largely crystalline hafnia", "design": {"dopant": "Rb", "codopant": "Ge", "share": 25}, "added_cations_1e14_per_cm2": {"Ge": 1.81, "Rb": 5.44}, "method": "Learned potentials made this structure. NEP89 quenched the two films, and PET-MAD relaxed them, and then, with every mass set to 25 u, melted the middle of the stack at 5000 K, held it at 3200 K for 4.5 ps, cooled it to 1400 K in 9 ps and then to 100 K, and relaxed it. r²SCAN at 500 eV (PAW, Γ point, dipole correction) then relaxed it for up to 12 steps, towards 0.12 eV/Å. Atoms tagged 0 stayed where the potentials put them, and those tagged 2 moved as one body. The undoped stacks' and crystalline oxides' values were calculated beforehand in the DFT code, with the same PAW files. A threshold shift is the vacuum step of a blank, which is the same stack with a layer of HfO₂, less this stack's.", "check_against_measurements": "This method missed its check: for six elements, differences between mean shifts were 0.32 V off, where 0.25 was allowed and predicting no change gives 0.44. That supports a large change's direction, and not its size. The other quantities are unchecked. No measured shift was compared for Ge. No measured shift was compared for Rb.", "limits": "There is no silicon channel, gate metal or fixed charge, and the layer was put at the interface by hand. The potentials have no explicit long-range electrostatics. PET-MAD's energies favour large dipoles more than r²SCAN's do, so it probably exaggerates differences between layers. The slab's free faces can set its gap. The melt's height is fixed by an assumed volume for each oxide, which the added thickness mostly repeats.", "note": "This is one small glass. Its step scatters from glass to glass by 0.6 to 1.2 V, depending on the layer, so only the mean of many is a prediction. A state's shares are as the DFT code divides it among the atoms, and another division would give other shares.", "zero_of_the_shifts": "The blank only adds HfO₂ to HfO₂, which should shift nothing, yet its vacuum step lies 0.26 ± 0.05 V from that of the stack with no layer, for an unknown cause. So the zero of these shifts is unsure by about that much, and those from the blank were mostly more negative than the measured ones.", "threshold_shift_of_all_cells_V": {"mean": -1.638, "standard_error": 0.102, "cells": 123, "mean_from_the_stack_with_no_layer": -1.373}, "r2SCAN": {"vacuum_step_hafnia_less_silica_eV": 1.821, "slab_gap_eV": 2.345, "highest_filled_state_shares": {"O": 0.95, "Si": 0.0, "Hf": 0.05, "Rb": 0.01, "Ge": 0.0}, "lowest_empty_state_shares": {"O": 0.71, "Si": 0.26, "Hf": 0.0, "Rb": 0.02, "Ge": 0.0}, "threshold_shift_V": -3.186, "largest_force_left_eV_per_angstrom": 0.023, "dopants": {"Ge": {"effective_coordination_number": 4.75, "oxygen_bond_angstrom": 1.825, "share_of_its_oxygens_on_Si": 0.1, "share_of_its_oxygens_on_Hf": 0.9}, "Rb": {"effective_coordination_number": 5.74, "oxygen_bond_angstrom": 2.876, "share_of_its_oxygens_on_Si": 0.61, "share_of_its_oxygens_on_Hf": 0.55}}, "Si_O_Si_bridges": 44, "oxygens_on_one_Si": 8, "O_O_bonds": 0}, "structure_from_the_learned_potentials": {"cell_angstrom": [10.5, 10.5, 29.0], "elements": "O O O O O Si Si O Si Si Si Si O O O O O O Si O O O Si O Si Si O Si Si O O O O O O Si O O O O Si O O O O Si Si Si O O O Si Si Si O O O O O O O Si O O O Si O O Si Si O O Hf O O O Hf Hf O O O O Hf O O Hf O O Hf O Hf O O O Hf O O O O O Hf Hf O O O O O O O Hf O O O O O O O Hf Hf Hf Hf O O O O O Hf O O Hf Hf O O Hf Hf O O Hf Hf O Hf Hf O O Rb O Rb Ge O Ge O Rb Rb O Rb O O O Rb", "tags": "000111011101001011000011101100111010001100010100101011000010011110001111122112112121112111222211122221122222211211121122211122222212112112111221111111111111111", "positions_angstrom": [[0.65, 7.372, 8.471], [7.923, 1.244, 8.7], [8.606, 9.774, 5.687], [10.008, 2.221, 12.842], [3.864, 7.662, 10.014], [7.62, 6.933, 9.875], [7.054, 9.508, 6.129], [6.437, 7.873, 10.4], [8.223, 2.806, 9.113], [4.46, 5.308, 12.152], [3.577, 5.791, 7.062], [5.024, 7.965, 11.158], [9.646, 9.429, 7.994], [1.666, 3.479, 5.135], [9.011, 7.759, 10.012], [0.365, 2.667, 7.233], [9.142, 3.385, 15.192], [1.837, 6.212, 10.862], [6.63, 6.561, 6.865], [2.725, 1.775, 6.756], [2.504, 6.864, 6.462], [7.392, 6.573, 8.309], [5.198, 4.326, 17.176], [0.934, 1.238, 11.109], [7.126, 4.26, 11.508], [6.426, 0.661, 8.437], [5.519, 0.494, 9.753], [8.723, 2.728, 13.766], [10.016, 9.482, 6.426], [9.395, 3.806, 5.362], [9.564, 2.824, 10.07], [7.66, 5.662, 10.876], [5.008, 9.41, 11.849], [0.58, 0.2, 6.243], [8.6, 1.158, 18.592], [1.262, 1.297, 7.246], [8.175, 3.65, 7.675], [7.003, 2.709, 5.436], [7.048, 3.309, 10.161], [4.23, 5.174, 10.54], [0.353, 3.848, 6.086], [1.536, 0.612, 8.674], [5.041, 6.431, 7.153], [5.354, 2.858, 17.87], [3.737, 4.37, 6.316], [1.56, 5.231, 12.154], [5.783, 1.675, 5.745], [3.136, 2.977, 5.751], [8.101, 3.747, 12.66], [4.432, 2.27, 5.018], [3.084, 10.36, 10.53], [7.929, 3.869, 6.088], [3.134, 6.211, 9.918], [1.558, 0.089, 10.186], [6.676, 9.743, 7.702], [6.801, 7.912, 5.96], [5.627, 1.62, 7.379], [6.175, 0.134, 5.303], [4.844, 6.884, 12.379], [0.434, 5.36, 6.703], [0.163, 8.031, 6.01], [10.201, 8.469, 9.192], [0.573, 9.297, 10.291], [5.743, 4.379, 12.372], [0.491, 5.891, 13.105], [0.928, 6.899, 6.916], [2.892, 5.455, 8.493], [7.207, 5.324, 5.978], [4.565, 0.321, 11.126], [0.068, 2.581, 11.354], [1.07, 3.83, 11.47], [2.172, 6.428, 15.307], [1.756, 3.422, 19.941], [1.585, 0.1, 21.969], [10.329, 8.206, 23.98], [5.731, 8.64, 18.111], [8.481, 1.709, 16.547], [3.332, 1.517, 22.453], [6.482, 4.571, 16.201], [8.72, 6.3, 15.021], [6.834, 0.147, 23.924], [0.978, 9.52, 18.452], [10.33, 6.766, 22.456], [6.892, 1.51, 20.306], [3.703, 6.812, 20.31], [8.446, 5.075, 16.553], [5.081, 7.88, 22.166], [1.583, 5.228, 19.058], [5.035, 8.548, 19.911], [6.451, 6.728, 20.302], [5.082, 9.353, 23.554], [8.592, 5.352, 21.97], [3.331, 0.148, 23.926], [8.578, 7.878, 22.168], [6.915, 10.442, 18.645], [10.482, 8.45, 15.798], [10.041, 0.512, 16.323], [6.828, 8.206, 23.982], [5.081, 2.631, 22.162], [6.833, 5.396, 23.925], [5.082, 4.103, 23.553], [2.678, 0.416, 18.577], [6.957, 0.493, 16.674], [10.334, 5.397, 23.93], [3.332, 5.398, 23.927], [3.332, 8.208, 23.98], [8.592, 0.1, 21.97], [1.584, 5.35, 21.97], [10.334, 0.146, 23.927], [0.226, 6.596, 15.01], [10.304, 2.824, 20.351], [8.582, 2.629, 22.167], [3.079, 9.173, 19.795], [2.43, 7.316, 17.755], [8.602, 3.432, 17.783], [1.581, 7.878, 22.169], [3.734, 4.311, 16.436], [2.205, 5.489, 17.082], [3.33, 6.768, 22.455], [6.829, 6.767, 22.456], [1.582, 9.353, 23.555], [3.08, 0.364, 16.76], [8.252, 6.302, 18.083], [8.741, 9.021, 18.078], [5.086, 0.104, 21.969], [10.333, 2.956, 23.977], [8.582, 9.352, 23.555], [6.83, 2.957, 23.979], [1.584, 2.629, 22.166], [1.584, 4.102, 23.554], [1.808, 7.568, 19.55], [3.334, 2.956, 23.979], [10.292, 7.301, 20.196], [5.068, 2.375, 19.785], [6.831, 1.519, 22.454], [1.757, 2.288, 18.361], [6.542, 3.979, 20.061], [8.585, 4.102, 23.554], [8.377, 7.592, 19.538], [5.089, 5.57, 18.238], [8.413, 2.853, 19.708], [10.333, 1.515, 22.453], [5.083, 5.353, 21.968], [3.174, 1.71, 20.363], [5.133, 1.897, 14.776], [7.079, 9.126, 20.201], [3.758, 8.572, 15.761], [5.226, 5.317, 20.02], [7.94, 1.443, 14.306], [10.246, 9.493, 17.212], [0.204, 5.275, 16.525], [3.737, 2.787, 9.416], [9.614, 9.876, 13.307], [3.878, 4.063, 20.062], [7.1, 8.256, 15.818], [4.941, 0.399, 19.046], [4.512, 1.592, 12.003], [3.05, 4.919, 12.836], [1.63, 2.312, 15.554]]}, "structure_after_r2SCAN": {"cell_angstrom": [10.5, 10.5, 29.0], "elements": "O O O O O Si Si O Si Si Si Si O O O O O O Si O O O Si O Si Si O Si Si O O O O O O Si O O O O Si O O O O Si Si Si O O O Si Si Si O O O O O O O Si O O O Si O O Si Si O O Hf O O O Hf Hf O O O O Hf O O Hf O O Hf O Hf O O O Hf O O O O O Hf Hf O O O O O O O Hf O O O O O O O Hf Hf Hf Hf O O O O O Hf O O Hf Hf O O Hf Hf O O Hf Hf O Hf Hf O O Rb O Rb Ge O Ge O Rb Rb O Rb O O O Rb", "tags": "000111011101001011000011101100111010001100010100101011000010011110001111122112112121112111222211122221122222211211121122211122222212112112111221111111111111111", "positions_angstrom": [[0.65, 7.372, 8.471], [7.923, 1.244, 8.7], [8.606, 9.774, 5.687], [10.101, 2.301, 12.75], [3.92, 7.677, 9.954], [7.619, 6.961, 9.87], [7.054, 9.508, 6.129], [6.463, 7.931, 10.393], [8.235, 2.804, 9.108], [4.493, 5.286, 12.126], [3.577, 5.791, 7.062], [5.041, 7.971, 11.143], [9.646, 9.429, 7.994], [1.666, 3.479, 5.135], [9.015, 7.766, 9.996], [0.365, 2.667, 7.233], [9.219, 3.381, 15.049], [1.905, 6.255, 10.836], [6.63, 6.561, 6.865], [2.725, 1.775, 6.756], [2.504, 6.864, 6.462], [7.392, 6.573, 8.309], [5.245, 4.344, 16.881], [0.973, 1.232, 11.07], [7.143, 4.278, 11.468], [6.426, 0.661, 8.437], [5.517, 0.47, 9.737], [8.774, 2.758, 13.638], [10.016, 9.482, 6.426], [9.395, 3.806, 5.362], [9.607, 2.814, 9.992], [7.638, 5.685, 10.832], [4.997, 9.41, 11.85], [0.58, 0.2, 6.243], [8.684, 1.162, 18.356], [1.262, 1.297, 7.246], [8.175, 3.65, 7.675], [7.003, 2.709, 5.436], [7.054, 3.321, 10.119], [4.309, 5.197, 10.492], [0.353, 3.848, 6.086], [1.536, 0.612, 8.674], [5.041, 6.431, 7.153], [5.402, 2.872, 17.564], [3.737, 4.37, 6.316], [1.592, 5.19, 12.053], [5.783, 1.675, 5.745], [3.136, 2.977, 5.751], [8.197, 3.798, 12.534], [4.432, 2.27, 5.018], [3.098, 10.305, 10.499], [7.929, 3.869, 6.088], [3.195, 6.226, 9.9], [1.578, 0.066, 10.178], [6.676, 9.743, 7.702], [6.801, 7.912, 5.96], [5.627, 1.62, 7.379], [6.175, 0.134, 5.303], [4.856, 6.872, 12.339], [0.434, 5.36, 6.703], [0.163, 8.031, 6.01], [10.207, 8.469, 9.195], [0.595, 9.281, 10.278], [5.774, 4.361, 12.339], [0.437, 5.752, 12.939], [0.928, 6.899, 6.916], [2.892, 5.455, 8.493], [7.207, 5.324, 5.978], [4.559, 0.306, 11.111], [0.138, 2.602, 11.265], [1.186, 3.82, 11.236], [2.205, 6.416, 15.018], [1.832, 3.403, 19.677], [1.658, 0.026, 21.676], [10.403, 8.131, 23.686], [5.795, 8.631, 17.88], [8.543, 1.716, 16.376], [3.406, 1.442, 22.159], [6.534, 4.607, 15.916], [8.755, 6.288, 14.781], [6.907, 0.072, 23.631], [1.046, 9.532, 18.212], [10.404, 6.691, 22.162], [6.944, 1.487, 20.022], [3.79, 6.774, 20.019], [8.484, 5.09, 16.351], [5.154, 7.805, 21.872], [1.67, 5.222, 18.784], [5.098, 8.525, 19.682], [6.522, 6.697, 20.018], [5.155, 9.279, 23.261], [8.666, 5.277, 21.677], [3.405, 0.073, 23.632], [8.652, 7.803, 21.875], [6.977, 10.431, 18.416], [10.531, 8.45, 15.588], [10.094, 0.511, 16.074], [6.901, 8.131, 23.689], [5.155, 2.557, 21.869], [6.906, 5.322, 23.631], [5.155, 4.028, 23.26], [2.764, 0.393, 18.309], [7.043, 0.473, 16.441], [10.408, 5.322, 23.636], [3.405, 5.324, 23.634], [3.406, 8.133, 23.687], [8.666, 0.025, 21.677], [1.657, 5.276, 21.677], [10.407, 0.071, 23.634], [0.246, 6.592, 14.821], [10.379, 2.841, 20.065], [8.656, 2.554, 21.874], [3.155, 9.146, 19.511], [2.475, 7.318, 17.474], [8.619, 3.458, 17.574], [1.654, 7.804, 21.876], [3.796, 4.323, 16.115], [2.27, 5.493, 16.824], [3.404, 6.693, 22.161], [6.903, 6.692, 22.162], [1.656, 9.278, 23.262], [3.116, 0.329, 16.47], [8.303, 6.352, 17.823], [8.804, 9.031, 17.844], [5.16, 0.03, 21.676], [10.407, 2.881, 23.684], [8.656, 9.277, 23.261], [6.904, 2.883, 23.685], [1.658, 2.554, 21.872], [1.658, 4.027, 23.261], [1.879, 7.54, 19.288], [3.408, 2.882, 23.686], [10.367, 7.277, 19.907], [5.13, 2.37, 19.491], [6.904, 1.444, 22.161], [1.85, 2.281, 18.084], [6.6, 3.972, 19.766], [8.659, 4.028, 23.261], [8.442, 7.604, 19.314], [5.119, 5.573, 17.949], [8.472, 2.858, 19.49], [10.407, 1.441, 22.16], [5.156, 5.278, 21.675], [3.248, 1.679, 20.076], [5.112, 1.718, 14.822], [7.139, 9.121, 19.96], [3.854, 8.509, 15.544], [5.282, 5.302, 19.731], [7.955, 1.471, 14.072], [10.306, 9.506, 16.993], [0.251, 5.282, 16.311], [3.669, 2.789, 9.512], [9.705, 9.957, 13.34], [3.941, 4.044, 19.769], [7.142, 8.229, 15.623], [4.995, 0.419, 18.736], [4.474, 1.605, 11.936], [3.07, 4.852, 12.736], [1.67, 2.346, 15.365]]}, "run_times": ["melt and quench of 2 cells with the learned potential PET-MAD, 64 runs (159 atoms): 2,054 to 6,371 s each on 4 vCPUs (AMD EPYC, Intel Xeon).", "r²SCAN relaxation, 125 runs (159 atoms): 105 to 773 s each on 16 vCPUs (AMD EPYC, Intel Xeon).", "HSE06 single point, 4 runs (159 atoms): 440 to 1,208 s each on 16 vCPUs (AMD EPYC, Intel Xeon)."]}